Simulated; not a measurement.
{"formula": "Nb3Te2", "space_group": "I4/mmm", "property": "phonon-limited electrical resistivity", "method": {"name": "Harmonic phonons and their coupling to the electrons by linear response in PBEsol, with spin–orbit coupling, and then the Boltzmann equation, whose result our own script scales to the converged plasma energy", "program": "dft", "known_error": "In our tests on 16 heavy metals it gave 0.6 to 1.3 times the measured resistivities, and typically 0.85 times."}, "notes": ["The mesh of phonons stands for a supercell 15 Å wide. The electrons' smearing of 0.4 eV, with which the phonons were calculated, can hide a weak charge-density wave. For the sums over the Fermi surface, the phonons and their coupling were interpolated onto a much denser mesh.", "The resistivity that is given without an axis is the inverse of the conductivity's mean over directions, the mean free path is a mean too, and the plasma energy a root mean square.", "In our tests on 19 superconductors, which were without spin–orbit coupling, λ in PBEsol missed the value inferred from experiment by a factor of 1.4 on average.", "It's in PBEsol since we don't run r²SCAN's linear response with spin–orbit coupling."], "caution": "Some of these results are doubtful; see the notes after them.", "values": {"resistivity_300K_microohm_cm": 30, "resistivity_by_axis_300K_microohm_cm": {"a": 21, "c": 190}, "resistivity_rise_300K_percent_per_K": 0.36, "resistivity_77K_microohm_cm": 4.7, "resistivity_of_8nm_wire_along_best_of_three_axes_300K_microohm_cm": 31, "current_weighted_mean_free_path_300K_nm": 6.2, "drude_lifetime_300K_fs": 9.7, "electronic_thermal_conductivity_by_wiedemann_franz_300K_W_per_m_K": 24, "plasma_energy_eV": 4.1, "plasma_energy_by_axis_eV": {"a": 4.9, "c": 1.6}, "root_mean_square_fermi_speed_1e6_m_per_s": 0.53, "states_of_both_spins_at_fermi_level_per_eV_per_atom": 0.51, "electron_phonon_coupling_lambda": 0.43, "transport_electron_phonon_coupling": 0.45, "phonon_energy_below_which_half_of_the_transport_coupling_lies_meV": 18, "phonon_energy_below_which_half_of_the_resistivity_at_77K_lies_meV": 14}, "structure": {"cell": {"a": 3.503, "c": 18.376}, "sites": [["Nb", "2a", 0, 0, 0], ["Nb", "4e", 0, 0, 0.4179], ["Te", "4e", 0, 0, 0.1623]], "relaxed_in": "r²SCAN+rVV10", "starting_structure": "a calculated one from the Open Quantum Materials Database"}, "ground_state": {"method": "r²SCAN+rVV10", "program": "dft", "energy_above_hull_meV_per_atom": 0, "magnetic_order": "none"}, "notes_on_the_results": {"notes": ["The values aren't for the structure given, but for the one to which it relaxes again in PBEsol without dispersion forces or spin–orbit coupling, where its volume is 2.5% smaller.", "In μΩ cm, the resistivity is 1207 times the transport coupling, λ_tr, over the square of the plasma energy in eV, times 0.96 for how fully 300 K excites the phonons, and times 0.98 for the rest: the current favours the states that scatter least, and the bands change within kT of the Fermi level. The rise with temperature and the value at 77 K are by Ziman's formula, which at 77 K lay 10 to 80% above the full Boltzmann equation in our tests.", "The wire is a square one along a, the best of three directions at right angles, whose walls scatter every electron diffusely. Wires in other directions may differ: in our two tests on cubic metals, they gave up to 7% more in NiAl, and about twice as much in ReO₃.", "The mean free path isn't scaled to the converged plasma energy, and its convergence with the mesh for the Fermi surface wasn't checked. With an eighth of the points on the mesh for the Fermi surface, the resistivity comes out within 1%, and the wire's differs by under 1%. The full mesh's density of states is within 3% of the converged one. The phonons' own mesh wasn't refined. The phonons were calculated directly at none of the wavevectors that would double the primitive cell, so an instability there could be missed."]}, "run_times": {"this_property": ["PBEsol single point (5 atoms, 100 k-points): 5 s on 4 vCPUs (Intel Xeon Platinum 8488C).", "PBEsol relaxation, 2 runs (5 atoms): 5 s (324 k-points, 7 steps) and 10 s (800 k-points, 6 steps) on 4 vCPUs.", "PBEsol+SOC DFPT electron–phonon coupling with its ground state, Boltzmann resistivity and Eliashberg equations (5 atoms, 200 k-points, 25-point q-mesh, 5,400-point fine k- and q-mesh): 24 min on 60 vCPUs (Intel Xeon).", "Together these used 24 vCPU-hours."]}}